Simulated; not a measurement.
{"formula": "Ta6Mo5Ga", "space_group": "Immm", "property": "electric field gradients and quadrupole couplings", "method": {"name": "r²SCAN", "program": "dft", "known_error": "In our tests on 74 crystals, 83 quadrupole couplings of various elements lay typically 10% from the measured ones, and within 25% four times in five, though small ones can be far off."}, "notes": ["The gradients are for atoms at rest. Vzz is the tensor's principal value of largest size. A coupling is the size of eQVzz/h, for the isotope's tabulated quadrupole moment Q (Stone, IAEA, INDC(NDS)-0833, 2021). A site's number counts its element's sites in the structure's order.", "Spin–orbit coupling is left out, which can move the gradients at and beside Ta. In our tests it moved some heavy elements' by next to nothing, and Bi's in Bi₂Se₃ by over half."], "caution": "Some of these results are doubtful; see the notes after them.", "structure": {"cell": {"a": 4.529, "b": 6.458, "c": 13.648}, "sites": [["Ta", "4g", 0, 0.2408, 0], ["Ta", "8l", 0, 0.2534, 0.3315], ["Mo", "2b", 0, 0.5, 0.5], ["Mo", "4i", 0, 0, 0.1682], ["Mo", "4j", 0.5, 0, 0.3397], ["Ga", "2c", 0.5, 0.5, 0]], "relaxed_in": "r²SCAN", "starting_structure": "a calculated one from the Alexandria database"}, "values": {"sites": {"Ta1": {"Vzz_1e21_V_per_m2": 11.4, "asymmetry": 0.54, "isotope": "181Ta", "quadrupole_coupling_size_MHz": 876, "highest_NQR_line_MHz": 182}, "Ta2": {"Vzz_1e21_V_per_m2": 8.32, "asymmetry": 0.69, "isotope": "181Ta", "quadrupole_coupling_size_MHz": 638, "highest_NQR_line_MHz": 130}, "Mo1": {"Vzz_1e21_V_per_m2": 9.41, "asymmetry": 0.2, "isotope": "95Mo", "quadrupole_coupling_size_MHz": 5.0, "highest_NQR_line_MHz": 1.49}, "Mo2": {"Vzz_1e21_V_per_m2": 0.48, "asymmetry": 0.71, "isotope": "95Mo", "quadrupole_coupling_size_MHz": 0.256, "highest_NQR_line_MHz": 0.071}, "Mo3": {"Vzz_1e21_V_per_m2": -4.04, "asymmetry": 0.7, "isotope": "95Mo", "quadrupole_coupling_size_MHz": 2.15, "highest_NQR_line_MHz": 0.598}, "Ga": {"Vzz_1e21_V_per_m2": 0.98, "asymmetry": 0.79, "Vzz_axis": "along b", "isotope": "69Ga", "quadrupole_coupling_size_MHz": 4.07, "highest_NQR_line_MHz": 2.24}}}, "ground_state": {"method": "r²SCAN", "program": "dft", "energy_above_hull_meV_per_atom": 34, "magnetic_order": "none"}, "notes_on_the_results": {"notes": ["At Ga, a coarser mesh of k-points changes the gradient by 6%.", "By Löwdin's projections, Ga's p orbital along the axis of Vzz holds 0.88 electrons, and the two across it 0.90 each on average. These counts move charge from anions to cations, so they compare only between sites with like neighbours, and to about 0.03 electron. In our tests an imbalance of under 0.2 electron followed the gradient poorly.", "At Ta1, Ta2, Mo1, Mo2 and Mo3, a coarser mesh of k-points may change the gradient by up to a quarter, or by 0.04 × 10²¹ V/m² where it is small."]}, "run_times": {"this_property": ["r²SCAN single point with electric field gradients, 2 runs (12 atoms): 7 s (480 k-points) and 18 s (960 k-points) on 16 vCPUs.", "r²SCAN single point (12 atoms, 480 k-points): 14 s on 16 vCPUs (AMD EPYC).", "Together these used 10 vCPU-minutes."]}}